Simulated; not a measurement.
{"formula": "TiNbO4", "space_group": "C2/m", "property": "a calculation that gave no result", "of": {"calculation": "magnetocrystalline anisotropy", "settings": {"functional": "r2SCAN", "self-consistent": false}}, "method": {"name": "magnetocrystalline anisotropy, for the crystal as relaxed in r²SCAN+U (U = 1.4 eV on Ti)", "program": "dft"}, "notes": ["The remaining notes are on the crystal's structure and ground state.", "r²SCAN+U can choose the wrong magnetic order, or give one to a crystal that really has none.", "A U can give moments to a compound with one d electron that really has none, as it does the metal SrVO₃, and VO₂, whose ions really pair."], "structure": {"cell": {"a": 12.516, "b": 3.92, "c": 6.696, "beta": 106.3}, "sites": [["Ti", "4i", 0.202, 0, 0.3055], ["Nb", "4i", 0.1031, 0, 0.7236], ["O", "4i", 0.0536, 0, 0.362], ["O", "4i", 0.1375, 0, 0.0056], ["O", "4i", 0.2524, 0, 0.6403], ["O", "4i", 0.3688, 0, 0.3023]], "relaxed_in": "r²SCAN+U (U = 1.4 eV on Ti)", "starting_structure": "a calculated one from the Alexandria database"}, "ground_state": {"method": "r²SCAN+U", "program": "dft", "energy_above_hull_meV_per_atom": 0, "magnetic_order": "antiferromagnetic"}, "notes_on_the_results": {"notes": ["The anisotropy is not settled, since second variation couldn't be solved, and self-consistent runs alone aren't made for an order of so low a symmetry. The finest k-mesh has 48 points, with a smearing of 0.05 eV."]}, "run_times": {"this_calculation": ["r²SCAN single point with force-theorem magnetic anisotropy, stopped by an error (24 atoms, 48 k-points, spin-polarised): 48 s on 16 vCPUs (AMD EPYC).", "r²SCAN single point (24 atoms, 48 k-points, spin-polarised): 23 s on 16 vCPUs (AMD EPYC).", "pymatgen, Ewald sums of magnetic dipoles: 1 s on 4 vCPUs (AMD EPYC).", "Together these used 19 vCPU-minutes."]}}